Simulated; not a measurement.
{"title": "SiH₂* → SiH* + H*, bridging neighbouring atoms of two dimers in one row (Si and Si) on Si₀.₅Ge₀.₅(001)-2×1, strained to the lattice of Si (−2.0%)", "sort": "decomposition of an adsorbed fragment", "process": "epitaxy on Si₀.₅Ge₀.₅ from the vapour, or its doping, pretreatment or contamination", "equation": "SiH₂* → SiH* + H*", "surface": "Si₀.₅Ge₀.₅(001)-2×1, strained to the lattice of Si (−2.0%): rows of dimers, eight to a cell. It is clean but for the reacting site. The site is neighbouring atoms of two dimers in one row (Si and Si), which the group bridges. In the equation, * marks a group on the surface.", "series": [{"series": "decomposition of an adsorbed fragment, as the crystal changes (reaction: SiH₂* → SiH* + H*; face: (001)-2×1; cover of the other sites: none; strain: that of growth on Si; bridging neighbouring atoms of two dimers in one row (Si and Si))", "what_changes": "the crystal", "here": "Si₀.₅Ge₀.₅"}, {"series": "decomposition of an adsorbed fragment, as the site changes (reaction: SiH₂* → SiH* + H*; crystal: Si₀.₅Ge₀.₅; face: (001)-2×1; cover of the other sites: none; strain: that of growth on Si)", "what_changes": "the site", "here": "bridging neighbouring atoms of two dimers in one row (Si and Si)"}, {"series": "decomposition of an adsorbed fragment, as the reaction changes (crystal: Si₀.₅Ge₀.₅; face: (001)-2×1; cover of the other sites: none; strain: that of growth on Si; bridging neighbouring atoms of two dimers in one row (Si and Si))", "what_changes": "the reaction", "here": "SiH₂* → SiH* + H*"}], "method": {"slab": "The slab has 7 atomic layers, and was built, before its strain, at the weighted mean of the r²SCAN+rVV10 lattice constants of Si and Ge. Its atoms are in one fixed random arrangement, apart from the site's, and other arrangements would give other values. Its lowest two layers are held, as is the underside's ending of H. The top's reconstruction and cover were chosen, and weren't tested against others. For this record DFT relaxed all but the 64 held atoms of the slab's 147 (Ge₅₆Si₅₇H₃₄), in a periodic cell of 15.37 by 15.37 Å at 90° (2.36 nm²) that is 25 Å high.", "dft": "Plane-wave PAW DFT in our DFT code, with a cutoff of 510 eV (around which the plane waves fade out), the single k-point (0.25, 0.25), Gaussian smearing of 0.02 eV and a dipole correction. Structures were converged on r²SCAN+rVV10's own forces, to 0.03 eV/Å unless a doubt says otherwise, by our optimiser, in which a learned potential only chooses the next point. Each energy is then a single point with a search for lower electronic states, magnetic ones included. The values in HSE06-D3(BJ), rev-vdW-DF2 and RPBE are such single points on r²SCAN+rVV10's structures, and not those methods' own minima or saddles. RPBE has no dispersion term, so can put a state that dispersion binds, as it does a large adsorbed molecule, far too high.", "search": "Paths were searched with the potential PET-MAD (PET-MAD-S 1.6, learned from r²SCAN without spin), with D3(BJ) added. From 4 choices of reacting atoms it relaxed 98 poses with the bonds half made, tried to climb from 5 of them to saddles, and drove the bonds from 10 other starts, and found 15 paths, repeats included. The choices were of these sorts: the group's H moves to a surface Ge atom that is bonded to its site; the group's H moves to a surface Ge atom that is three or more bonds from its site; the group's H moves to a surface Si atom that is three or more bonds from its site. 3 of the lowest paths were then tried in DFT. The record gives one that runs downhill from the gas if there is one, and otherwise the lowest, preferring those without side reactions. Each saddle has a negative curvature in DFT, and was followed down on both sides. A lower path, or another reaction altogether, may exist.", "zero_point_terms": "They are harmonic, from the vibrations of 8 atoms at and around the reacting bonds, with all the others held. Each is for r²SCAN+rVV10's own states, and needn't suit a method whose value is between others.", "warnings": "The optimiser's points go through the program's interface for dynamics, which can warn of a trajectory's energy whenever the search jumps to an unrelated structure. A real change of electronic state at a given structure shows against its single point, and is then listed as a doubt."}, "known_errors": ["This sort of step missed our check against measurements. Against a barrier that we estimated from the measured lifetime of SiH₃ on Si(001) and an assumed prefactor, with zero-point terms added and the lowest of our mechanisms, r²SCAN+rVV10 was 0.34 eV too low (36% of its size). On the same structures the error was 0.34 eV (37%) in HSE06-D3(BJ), 0.53 eV (56%) in rev-vdW-DF2, 0.40 eV (43%) in RPBE.", "In 94 random steps of this kind, a second search with two to four times the tries found a path more than 0.1 eV lower, or one with no barrier, in 6, where barriers averaged 1.0 eV. Six slower ones hadn't ended, and neither search can find a mechanism that wasn't among its routes.", "On our structures, mostly of non-metals, VASP's single points repeated 133 of r²SCAN+rVV10's barriers to 0.008 eV on average (1% of their mean size), and 159 reaction energies to 0.012 eV (1%). A finer k-mesh moved such values by under 0.01 eV on average (under 1%), and by 0.17 eV at most.", "Energies are electronic ones, extrapolated to no smearing, with no zero-point, thermal or entropy terms and no spin–orbit coupling. They hold for this slab and coverage, and the slab's size wasn't varied for this case."], "doubts": ["Some of these results are doubtful; see the notes after them."], "reacting_bonds": {"site_and_mechanism": "the group's H moves to a surface Ge atom that is bonded to its site", "bonds_to_form": ["H147–Ge12"], "bonds_to_break": ["Si145–H147"]}, "outcome": "One saddle was found on the path.", "values": [{"quantity": "barrier", "definition": "The energy of the saddle less that of the surface before the step.", "eV": {"r²SCAN+rVV10": 1.15, "HSE06-D3(BJ)": 1.22, "rev-vdW-DF2": 1.12, "RPBE": 1.17}, "agreement": "The slab's 3 methods with dispersion span 0.10 eV, or 9% of r²SCAN+rVV10's value.", "zero_point_term_to_add_eV": {"r²SCAN+rVV10": -0.09}}, {"quantity": "reverse barrier", "definition": "The energy of the saddle less that of the path's end.", "eV": {"r²SCAN+rVV10": 0.65, "HSE06-D3(BJ)": 0.66, "rev-vdW-DF2": 0.59, "RPBE": 0.61}, "agreement": "The slab's 3 methods with dispersion span 0.07 eV, or 11% of r²SCAN+rVV10's value.", "zero_point_term_to_add_eV": {"r²SCAN+rVV10": -0.05}}, {"quantity": "reaction energy", "definition": "The energy of the path's end less that of the surface before the step. It's negative where the step releases energy. The product is the minimum in which this path ends, and may not be the lowest.", "eV": {"r²SCAN+rVV10": 0.5, "HSE06-D3(BJ)": 0.56, "rev-vdW-DF2": 0.53, "RPBE": 0.56}, "agreement": "The slab's 3 methods with dispersion agree on the sign, and span 0.06 eV, or 12% of r²SCAN+rVV10's value. RPBE, without dispersion, has the same sign as r²SCAN+rVV10.", "zero_point_term_to_add_eV": {"r²SCAN+rVV10": -0.04}}, {"quantity": "reaction energy to the lowest product found", "definition": "The same equation's energy, to the lowest product of a separate search over sites and conformers, which a learned potential proposed and DFT relaxed. No path to that product was calculated. This case's series take this value. Its route or site, before it relaxed: the group's H moves to a surface Ge atom that is bonded to its site. In it Ge12 is bonded to H147, Ge28, Ge24 and Si11; Si145 is bonded to H146, Si11, Si15 and Si27; H147 is bonded to Ge12.", "eV": {"r²SCAN+rVV10": -0.11, "HSE06-D3(BJ)": -0.05, "rev-vdW-DF2": 0.04, "RPBE": 0.12}, "agreement": "The slab's 3 methods with dispersion disagree on the sign, and span 0.15 eV, or 136% of r²SCAN+rVV10's value. RPBE, without dispersion, has the opposite sign to r²SCAN+rVV10."}], "rate_constants": {"about": "log₁₀ of rates in s⁻¹ over one saddle at one site, by harmonic transition-state theory. Each takes its method's energies, and r²SCAN+rVV10's quantum vibrations of the atoms that the zero-point terms cover, with those under 50 cm⁻¹ raised to that. The spread is that of the methods with dispersion. It isn't the whole error, since tunnelling, other paths, anharmonic motion and the other atoms' entropy are left out. None is given where a barrier is too low for the theory, or from a molecule that the method binds by under 3kT. They haven't been checked against measurements, and aren't rates of growth or etching.", "tables": [{"of": "From the surface before the step over the saddle.", "rates": [{"celsius": 400, "log10_per_second": {"r²SCAN+rVV10": 4.9, "HSE06-D3(BJ)": 4.4, "rev-vdW-DF2": 5.1, "RPBE": 4.8}, "spread_in_decades": 0.7}, {"celsius": 600, "log10_per_second": {"r²SCAN+rVV10": 6.8, "HSE06-D3(BJ)": 6.4, "rev-vdW-DF2": 6.9, "RPBE": 6.7}, "spread_in_decades": 0.5}, {"celsius": 800, "log10_per_second": {"r²SCAN+rVV10": 8.0, "HSE06-D3(BJ)": 7.6, "rev-vdW-DF2": 8.1, "RPBE": 7.9}, "spread_in_decades": 0.5}, {"celsius": 1000, "log10_per_second": {"r²SCAN+rVV10": 8.8, "HSE06-D3(BJ)": 8.5, "rev-vdW-DF2": 8.9, "RPBE": 8.7}, "spread_in_decades": 0.4}]}, {"of": "Backwards from the path's end over the saddle.", "rates": [{"celsius": 400, "log10_per_second": {"r²SCAN+rVV10": 8.3, "HSE06-D3(BJ)": 8.2, "rev-vdW-DF2": 8.7, "RPBE": 8.6}, "spread_in_decades": 0.5}, {"celsius": 600, "log10_per_second": {"r²SCAN+rVV10": 9.3, "HSE06-D3(BJ)": 9.3, "rev-vdW-DF2": 9.7, "RPBE": 9.6}, "spread_in_decades": 0.4}, {"celsius": 800, "log10_per_second": {"r²SCAN+rVV10": 10.0, "HSE06-D3(BJ)": 9.9, "rev-vdW-DF2": 10.3, "RPBE": 10.2}, "spread_in_decades": 0.4}, {"celsius": 1000, "log10_per_second": {"r²SCAN+rVV10": 10.5, "HSE06-D3(BJ)": 10.4, "rev-vdW-DF2": 10.7, "RPBE": 10.6}, "spread_in_decades": 0.3}]}]}, "notes": ["The search met a form of the surface 0.14 eV below the one that it began from, and energies count from the lower. A state that doesn't share that form may be too high by about as much.", "Some of this surface's bare mixed dimers have Si up, as a row's tilts were started alternating. ", "HSE06-D3(BJ)'s values are less sure, since the program warned of the surface before the step, the path's start, the saddle and the path's end (dispersion reference change)."], "states": {"about": "All of these are r²SCAN+rVV10's, unless a key names another method. An atom's number is its place in the cell, and a bonded neighbour is any atom within about 1.3 times the sum of the covalent radii, which at a saddle can be a mere contact. Energies count from the surface before the step, with any arriving gas far away. An imaginary wavenumber is from DFT's curvature along a direction that the optimiser's model gave, so its size is a lower limit. Stiff vibrations are the harmonic ones above 1300 cm⁻¹, of the atoms around the reacting bonds alone. Bader's charges are left out where their basins were doubtful, and on a slab with covalent bonds between like atoms, where their signs can mislead. Löwdin's are on another scale, and are too positive by the electrons that their orbitals miss, as their mean shows. A slab's gap and edges are those of the whole thin slab at its k-points, surface states and underside included, so they aren't the material's own. Those points omit Γ, so they can overstate even the slab's gap, and serve only to compare states. The dipole is the whole cell's, and is positive where its positive end is on top.", "in_order": [{"state": "the surface before the step", "is": "a minimum", "energy_eV": 0.0, "lengths_Å": {"H147–Ge12": 4.76, "Si145–H147": 1.49}, "stiff_vibrations_per_cm": [2147, 2176], "bonded_neighbours_Å": {"Ge12": "Ge24 2.39, Ge28 2.39, Si11 2.42", "Si145": "H147 1.49, H146 1.49, Si15 2.39, Si11 2.41", "H147": "Si145 1.49"}, "loewdin_charges_e": {"Ge12": 0.18, "Si145": 0.34, "H147": -0.06, "mean of all atoms": 0.04}, "gap_eV": {"r²SCAN+rVV10": 0.76, "HSE06-D3(BJ)": 1.14}, "band_edges_from_the_vacuum_eV": {"r²SCAN+rVV10": {"highest_filled": -5.17, "lowest_empty": -4.41}, "HSE06-D3(BJ)": {"highest_filled": -5.31, "lowest_empty": -4.17}}, "dipole_e_Å": -0.15}, {"state": "the path's start", "is": "a minimum", "energy_eV": 0.0, "lengths_Å": {"H147–Ge12": 4.76, "Si145–H147": 1.49}, "stiff_vibrations_per_cm": [2147, 2176], "bonded_neighbours_Å": {"Ge12": "Ge24 2.39, Ge28 2.39, Si11 2.42", "Si145": "H147 1.49, H146 1.49, Si15 2.39, Si11 2.41", "H147": "Si145 1.49"}, "loewdin_charges_e": {"Ge12": 0.18, "Si145": 0.34, "H147": -0.06, "mean of all atoms": 0.04}, "gap_eV": {"r²SCAN+rVV10": 0.76, "HSE06-D3(BJ)": 1.14}, "dipole_e_Å": -0.15}, {"state": "the saddle", "is": "a saddle", "energy_eV": 1.15, "lengths_Å": {"H147–Ge12": 1.69, "Si145–H147": 2.02}, "angles_deg": {"Si145–H147–Ge12": 105}, "imaginary_wavenumber_per_cm": 570, "stiff_vibrations_per_cm": [1423, 2121], "bonded_neighbours_Å": {"Ge12": "H147 1.69, Ge28 2.42, Ge24 2.53, Si11 2.43, Si145 2.95", "Si145": "H146 1.50, Si11 2.32, Si15 2.41, Ge12 2.95", "H147": "Ge12 1.69"}, "loewdin_charges_e": {"Ge12": 0.11, "Si145": 0.42, "H147": -0.05, "mean of all atoms": 0.04}, "gap_eV": {"r²SCAN+rVV10": 0.74, "HSE06-D3(BJ)": 1.09}, "dipole_e_Å": -0.06}, {"state": "the path's end", "is": "a minimum", "energy_eV": 0.5, "lengths_Å": {"H147–Ge12": 1.54, "Si145–H147": 3.67}, "stiff_vibrations_per_cm": [2047, 2110], "bonded_neighbours_Å": {"Ge12": "H147 1.54, Ge28 2.42, Ge24 2.42, Si11 2.46", "Si145": "H146 1.50, Si15 2.29, Si11 2.35", "H147": "Ge12 1.54"}, "loewdin_charges_e": {"Ge12": 0.09, "Si145": 0.34, "H147": -0.02, "mean of all atoms": 0.03}, "gap_eV": {"r²SCAN+rVV10": 0.71, "HSE06-D3(BJ)": 1.05}, "dipole_e_Å": -0.08}]}, "structures": {"about": "Positions in Å of the reacting groups and the atoms that hold them, with the vacuum along +z. The slab is periodic in its plane, so two bonded atoms may be printed a cell apart. The minima and saddles are r²SCAN+rVV10's.", "the path's start": "Si11 8.35 7.99 15.31; Ge12 10.72 7.72 14.88; Si15 8.50 11.34 15.27; Ge24 11.50 5.56 14.21; Ge28 11.48 9.77 13.91; Si145 7.60 9.73 16.79; H146 6.11 9.65 16.70; H147 7.97 9.68 18.23", "the saddle": "Si11 8.28 7.87 15.11; Ge12 10.71 7.91 15.17; Si15 8.70 11.28 15.25; Ge24 11.43 5.67 14.26; Ge28 11.45 9.81 13.86; Si145 8.74 9.42 16.78; H146 8.86 9.27 18.27; H147 10.62 8.69 16.68", "the path's end": "Si11 8.51 7.98 15.26; Ge12 10.96 7.77 15.27; Si15 8.45 11.44 15.14; Ge24 11.45 5.67 14.16; Ge28 11.48 9.75 13.98; Si145 8.32 9.80 16.74; H146 9.07 9.83 18.04; H147 11.45 7.89 16.72"}, "notes_on_the_results": {"doubts": ["The program warned of the lowest product in HSE06-D3(BJ) (dispersion reference change)."]}, "run_times": ["relaxations with the learned potential PET-MAD and D3(BJ) (147 atoms): 74 s on 8 vCPUs (AMD EPYC).", "r²SCAN+rVV10 relaxation in our DFT code, with the learned potential PET-MAD choosing the steps, 13 runs (147 to 149 atoms): 102 to 1,014 s each on 16 vCPUs (AMD EPYC, Intel Xeon).", "r²SCAN+rVV10 single point in our DFT code, with a search for lower electronic states, 14 runs (147 atoms): 240 to 1,073 s each on 16 vCPUs (AMD EPYC, Intel Xeon).", "search for the step's paths with the learned potential PET-MAD and D3(BJ) (147 atoms): 493 s on 16 vCPUs (Intel Xeon).", "r²SCAN+rVV10 search for saddles and their ends in our DFT code, with the learned potential PET-MAD choosing the steps (147 atoms): 1,909 s on 16 vCPUs (AMD EPYC).", "rev-vdW-DF2 single point in our DFT code, with a search for lower electronic states, 2 runs (147 atoms): 219 to 267 s each on 16 vCPUs (AMD EPYC, Intel Xeon).", "RPBE single point in our DFT code, with a search for lower electronic states, 2 runs (147 atoms): 130 to 175 s each on 16 vCPUs (AMD EPYC).", "HSE06-D3(BJ) single point in our DFT code, with a search for lower electronic states (147 atoms): 709 s on 32 vCPUs (Intel Xeon).", "rev-vdW-DF2 single points on 3 structures in our DFT code, with a search for lower electronic states (147 atoms): 369 s on 16 vCPUs (AMD EPYC).", "RPBE single points on 3 structures in our DFT code, with a search for lower electronic states (147 atoms): 398 s on 16 vCPUs (AMD EPYC).", "HSE06-D3(BJ) single points on 3 structures in our DFT code, with a search for lower electronic states (147 atoms): 73 s on one H200.", "r²SCAN+rVV10 force constants by finite differences in our DFT code, 4 runs (147 atoms): 727 to 3,035 s each on 16 vCPUs (AMD EPYC).", "search for the lowest product with the learned potential PET-MAD and D3(BJ) (147 atoms): 404 s on 16 vCPUs (AMD EPYC).", "HSE06-D3(BJ) single point in our DFT code, with a search for lower electronic states (147 atoms): 1,731 s on 16 vCPUs (Intel Xeon)."]}